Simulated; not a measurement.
{"property": "hyperfine couplings of a paramagnetic defect, as ESR and ENDOR would see them", "host": "α-quartz SiO₂", "formula": "SiO2", "defect": "As on a site of Si next to an interstitial F", "symbol": "As_Si–F_i", "charge": 1, "spin_S": "1/2", "method": "Every coupling is calculated by DFT, and not measured, in the plane-wave PAW program VASP 6.6.1 (a patched build), with the tensors as in Szász, Hornos, Marsman and Gali (Phys. Rev. B 88, 075202). Each is under its method's name: the screened hybrid HSE06; DD-PBE0, an unscreened hybrid with a share of 1/ε∞ = 0.417 of exact exchange (with ε∞ from r²SCAN in our DFT code); the meta-GGA r²SCAN; or the GGA PBEsol. With less exact exchange a trapped carrier tends to spread further. The cell has 144 sites, on r²SCAN's lattice from our DFT code, with the Γ point alone, a cutoff of 400 eV and the PAW files As_GW, F, O and Si_GW. The starting structure and the spin came from an earlier search over sites, shapes and spins, in r²SCAN and HSE06 in our DFT code. HSE06 relaxed it at that spin, aiming at forces under 0.05 eV/Å. Each method was then made self-consistent at that one structure and spin, from HSE06's orbitals. The contact term includes VASP's perturbative term for the core's polarisation at F and O, which VASP finds with a GGA's potential in every method. It leaves out the frozen core's polarisation at As and Si. The calculation is scalar-relativistic, with no spin–orbit coupling, and so has no g shift and no orbital term. It has no vibrations either. Nuclear spins, moments and abundances are from EasySpin's table, after Stone (IAEA INDC(NDS)-0658 and 0650).", "lab_check": "For nuclei other than transition-metal guests' own, the method passed its check against 73 measured couplings of 45 centres: HSE06's median error in a coupling's size was 7%, with 65 within 30%. DD-PBE0's was 7%, r²SCAN's 10% and PBEsol's 19%. HSE06's median error in 16 measured quadrupole couplings' sizes was 8%, and 58 of 71 centres had the point group of their source's model. Signs weren't checked, and many of the measured values were read from abstracts or from others' tables. Another 8 measured centres have no finished calculation.", "known_error": "In tests in HSE06 on a few centres, the largest coupling of the atom with the most spin changed by up to 7% in a cell twice as large (5 centres, in SiC, AlN, Si₃N₄ and HfO₂), by up to 3% with a higher cutoff and finer grids (9 centres), and by under 1% when relaxed further (10). In the first two of those tests, weaker couplings changed by up to 11% and 6%. All of those were at the Γ point. For five more centres in smaller cells of InGaZnO₄, In₂O₃ and ZnO, three of them at a mean-value point, the higher cutoff and finer grids changed none by over 4%. In narrower gaps the spin reaches further, and the errors are larger: for Se⁺ in Si, in PBEsol, 512 sites on a mesh changed the nearest Si's coupling by about 20%, and a weaker one by over a factor of two. Each PAW file was tested on a few small radicals or free ions, against all-electron X2C in PySCF in the same functional, with the coupling's operator by our own code. Each isotope below has VASP's error in a for the worst test with s-like spin, and for the worst with pure p or d spin, whose a comes from polarisation alone, where there was such a test. Those errors are percentages of the all-electron HSE06 value, and a positive one lies on the side away from zero. With p or d spin, much of r²SCAN's and PBEsol's difference from HSE06 in a is this error in the core's treatment, so b and the atoms' spins compare the functionals more fairly. The field gradients weren't tested in that way. Quadrupole couplings of B, Zn, Ga, Ge and In may be somewhat off. Searching 61 defects again, with three times the random moves, found a lower state at 7 of their 183 stable charges (4%).", "definitions": "Couplings are for H = S·A·I, with the state's whole spin S, and include the sign of the isotope's magnetic moment. The isotropic part a is the contact term. The axial part b is half of the dipolar principal value of largest size, so an axial tensor has a + 2b along its axis and a − b across it. At g = 2, 28.0 MHz splits a line by 1 mT. Vzz is the electric field gradient's principal value of largest size, and η is |Vxx − Vyy|/|Vzz|. In the methods other than HSE06, b and Vzz are from the principal values whose axes lie nearest to HSE06's. An atom's spin is the net spin, in electrons, of all the space that is nearer to it than to any other atom, so a vacancy's is shared among its neighbours. The parts by angular momentum are those within its PAW sphere, which misses much of a diffuse orbital and can take in some of a neighbour's. Places are in Å from the defect's middle. They and the axes are in the Cartesian frame of the primitive cell below. A small v is a vacancy.", "structure_in_HSE06": {"in_words": "One F lies between the sites, with 2 O at 1.93 to 2.38 Å and 1 As at 2.35 Å. One As lies on a 4-fold site of Si, with 4 O at 1.68 to 1.69 Å. Those two atoms are 2.35 Å apart.", "atoms_as_element_x_y_z_spin": ["F 0.54 0.44 -0.95 0.54", "As -0.54 -0.44 0.95 0.00", "O 0.98 -0.14 1.59 0.00", "O -1.30 0.99 0.47 0.04", "O -0.61 -1.71 -0.14 0.00", "O -1.46 -0.99 2.25 0.00", "O 2.35 0.41 -1.59 0.40"]}, "spin_on_all_atoms_by_element": {"HSE06": {"As": 0.0, "F": 0.54, "O": 0.47, "Si": 0.0}, "DD-PBE0": {"As": 0.0, "F": 0.58, "O": 0.44, "Si": -0.01}, "r²SCAN": {"As": 0.0, "F": 0.5, "O": 0.51, "Si": -0.01}, "PBEsol": {"As": 0.0, "F": 0.47, "O": 0.53, "Si": 0.0}}, "isotopes": {"¹⁹F": {"I": "1/2", "γ/2π_MHz/T": 40.078, "natural_abundance_percent": 100.0, "tests_on_radicals": {"with s-like spin": {"all_electron_a_in_HSE06_MHz": 999, "VASP's_error_percent": {"HSE06": -1, "r²SCAN": 7, "PBEsol": 0}}, "with pure p spin": {"all_electron_a_in_HSE06_MHz": 153, "VASP's_error_percent": {"HSE06": 32, "r²SCAN": 205, "PBEsol": 59}}, "VASP's_error_in_b_in_HSE06_percent": 1}}, "⁷⁵As": {"I": "3/2", "γ/2π_MHz/T": 7.315, "Q_barn": 0.314, "natural_abundance_percent": 100.0, "tests_on_radicals": {"with s-like spin": {"all_electron_a_in_HSE06_MHz": 1127, "VASP's_error_percent": {"HSE06": 2, "r²SCAN": -3, "PBEsol": 3}}, "with pure p spin": {"all_electron_a_in_HSE06_MHz": -25.0, "VASP's_error_percent": {"HSE06": 43, "r²SCAN": 218, "PBEsol": -30}}, "VASP's_error_in_b_in_HSE06_percent": 1}}, "¹⁷O": {"I": "5/2", "γ/2π_MHz/T": -5.774, "Q_barn": -0.0256, "natural_abundance_percent": 0.038, "tests_on_radicals": {"with s-like spin": {"all_electron_a_in_HSE06_MHz": -275, "VASP's_error_percent": {"HSE06": 3, "r²SCAN": 15, "PBEsol": 6}}, "with pure p spin": {"all_electron_a_in_HSE06_MHz": -58.8, "VASP's_error_percent": {"HSE06": 5, "r²SCAN": 69, "PBEsol": 19}}, "VASP's_error_in_b_in_HSE06_percent": 2}}, "²⁹Si": {"I": "1/2", "γ/2π_MHz/T": -8.465, "natural_abundance_percent": 4.6832, "tests_on_radicals": {"with s-like spin": {"all_electron_a_in_HSE06_MHz": -416, "VASP's_error_percent": {"HSE06": 1, "r²SCAN": -5, "PBEsol": 2}}, "with pure p spin": {"all_electron_a_in_HSE06_MHz": -145, "VASP's_error_percent": {"HSE06": 3, "r²SCAN": -15, "PBEsol": 8}}, "VASP's_error_in_b_in_HSE06_percent": -1}}}, "about_the_shells": "No symmetry was imposed on the runs. The approximate point group has those of the crystal's operations that keep the nearby atoms within 0.07 Å (0.2 Å in a flexible network, if its bonds match), and the main spins and their couplings within 15%, in HSE06 or on a mesh if one was run. Spins and tensors are averaged over it, since the supercell and its k-point often have less symmetry than the defect. Where they split like nuclei by more than that, the group found is too low. A shell is the nuclei of one element that lie about as far from the defect's middle and whose principal values match within about 5% of the largest, by symmetry or by chance. Its values are their mean, and its place, neighbours and axis are those of one of them. Only the defect's own atoms, those with the most spin and the most strongly coupled are given, and none that lies nearly as close to the defect's image in the next cell. The values are for one frozen structure, whose spin can be gathered on fewer atoms than ESR finds. A real centre that hops or tunnels between like distortions shows their average, and one on another of the host's sites may differ.", "approximate_point_group": "C1", "shells": [{"nucleus": "¹⁹F", "count": 1, "role": "the defect's own and the one with the most spin in HSE06", "place_Å": "0.54 0.44 -0.95", "neighbours": "1 O at 1.93 Å", "spin_on_each_atom": {"HSE06": 0.535, "DD-PBE0": 0.576, "r²SCAN": 0.501, "PBEsol": 0.471}, "spin_in_its_sphere_in_HSE06": {"s": 0.008, "p": 0.505}, "isotropic_a_MHz": {"HSE06": 562, "DD-PBE0": 703, "r²SCAN": 721, "PBEsol": 353}, "core's_part_of_a_in_HSE06_MHz": -714, "axial_b_MHz": {"HSE06": 1001, "DD-PBE0": 1085, "r²SCAN": 936, "PBEsol": 853}, "principal_values_in_HSE06_MHz": [2565, -443, -435], "axis_of_b_in_HSE06": "0.96 -0.06 -0.27"}, {"nucleus": "⁷⁵As", "count": 1, "role": "the defect's own", "place_Å": "-0.54 -0.44 0.95", "from_the_nearest_atom_with_the_most_spin_Å": 2.35, "neighbours": "4 O at 1.68 to 1.69 Å", "spin_on_each_atom": {"HSE06": -0.004, "DD-PBE0": -0.004, "r²SCAN": -0.004, "PBEsol": -0.003}, "spin_in_its_sphere_in_HSE06": {"s": -0.001, "p": -0.002, "d": -0.001}, "isotropic_a_MHz": {"HSE06": -11.5, "DD-PBE0": -11.9, "r²SCAN": -10.6, "PBEsol": -9.86}, "axial_b_MHz": {"HSE06": -0.97, "DD-PBE0": -1.09, "r²SCAN": -0.92, "PBEsol": -0.54}, "principal_values_in_HSE06_MHz": [-13.5, -10.8, -10.4], "axis_of_b_in_HSE06": "-0.11 -0.63 0.77", "quadrupole_coupling_eQVzz/h_MHz": {"HSE06": 34.1, "DD-PBE0": 36.2, "r²SCAN": 32.5, "PBEsol": 30.3}, "η_in_HSE06": 0.65}, {"nucleus": "¹⁷O", "count": 1, "place_Å": "2.35 0.41 -1.59", "from_the_nearest_atom_with_the_most_spin_Å": 1.93, "neighbours": "2 Si at 1.65 Å", "spin_on_each_atom": {"HSE06": 0.404, "DD-PBE0": 0.388, "r²SCAN": 0.407, "PBEsol": 0.392}, "spin_in_its_sphere_in_HSE06": {"s": 0.017, "p": 0.346}, "isotropic_a_MHz": {"HSE06": -118, "DD-PBE0": -135, "r²SCAN": -129, "PBEsol": -87.4}, "core's_part_of_a_in_HSE06_MHz": 56.5, "axial_b_MHz": {"HSE06": -69.0, "DD-PBE0": -67.2, "r²SCAN": -69.6, "PBEsol": -65.0}, "principal_values_in_HSE06_MHz": [-255, -49.0, -48.2], "axis_of_b_in_HSE06": "0.91 -0.04 -0.41", "quadrupole_coupling_eQVzz/h_MHz": {"HSE06": 7.4, "DD-PBE0": 7.3, "r²SCAN": 7.21, "PBEsol": 7.02}, "η_in_HSE06": 0.18}, {"nucleus": "¹⁷O", "count": 1, "place_Å": "-1.30 0.99 0.47", "from_the_nearest_atom_with_the_most_spin_Å": 2.38, "neighbours": "1 As at 1.68 Å and 1 Si at 1.68 Å", "spin_on_each_atom": {"HSE06": 0.037, "DD-PBE0": 0.031, "r²SCAN": 0.046, "PBEsol": 0.054}, "spin_in_its_sphere_in_HSE06": {"s": 0.001, "p": 0.034}, "isotropic_a_MHz": {"HSE06": -1.69, "DD-PBE0": -2.51, "r²SCAN": -4.12, "PBEsol": -1.13}, "core's_part_of_a_in_HSE06_MHz": 6.01, "axial_b_MHz": {"HSE06": -7.59, "DD-PBE0": -6.76, "r²SCAN": -8.86, "PBEsol": -9.66}, "principal_values_in_HSE06_MHz": [-16.9, 6.05, 5.74], "axis_of_b_in_HSE06": "0.73 -0.24 -0.64", "quadrupole_coupling_eQVzz/h_MHz": {"HSE06": -9.42, "DD-PBE0": -9.66, "r²SCAN": -9.1, "PBEsol": -8.8}, "η_in_HSE06": 0.34}, {"nucleus": "²⁹Si", "count": 1, "place_Å": "2.00 -0.75 -2.70", "from_the_nearest_atom_with_the_most_spin_Å": 2.57, "neighbours": "4 O at 1.60 to 1.65 Å", "spin_on_each_atom": {"HSE06": -0.005, "DD-PBE0": -0.006, "r²SCAN": -0.006, "PBEsol": -0.004}, "spin_in_its_sphere_in_HSE06": {"s": -0.002, "p": -0.004, "d": -0.001}, "isotropic_a_MHz": {"HSE06": 13.8, "DD-PBE0": 14.4, "r²SCAN": 15.3, "PBEsol": 12.8}, "axial_b_MHz": {"HSE06": -0.77, "DD-PBE0": -0.74, "r²SCAN": -0.74, "PBEsol": -0.76}, "principal_values_in_HSE06_MHz": [14.8, 14.4, 12.3], "axis_of_b_in_HSE06": "-0.31 0.57 0.76"}, {"nucleus": "²⁹Si", "count": 1, "place_Å": "3.16 1.62 -0.79", "from_the_nearest_atom_with_the_most_spin_Å": 2.88, "neighbours": "4 O at 1.59 to 1.65 Å", "spin_on_each_atom": {"HSE06": 0.001, "DD-PBE0": 0.0, "r²SCAN": 0.0, "PBEsol": 0.003}, "spin_in_its_sphere_in_HSE06": {"s": -0.001, "p": -0.002, "d": 0.002}, "isotropic_a_MHz": {"HSE06": 12.4, "DD-PBE0": 13.5, "r²SCAN": 13.8, "PBEsol": 10.9}, "axial_b_MHz": {"HSE06": 0.69, "DD-PBE0": 0.6, "r²SCAN": 0.65, "PBEsol": 0.78}, "principal_values_in_HSE06_MHz": [13.8, 12.3, 11.2], "axis_of_b_in_HSE06": "0.28 -0.59 0.76"}, {"nucleus": "¹⁷O", "count": 1, "place_Å": "4.11 2.21 -1.92", "from_the_nearest_atom_with_the_most_spin_Å": 4.11, "neighbours": "2 Si at 1.59 to 1.61 Å", "spin_on_each_atom": {"HSE06": 0.011, "DD-PBE0": 0.008, "r²SCAN": 0.017, "PBEsol": 0.022}, "spin_in_its_sphere_in_HSE06": {"s": 0.001, "p": 0.01}, "isotropic_a_MHz": {"HSE06": -6.94, "DD-PBE0": -6.08, "r²SCAN": -8.91, "PBEsol": -8.02}, "core's_part_of_a_in_HSE06_MHz": 1.54, "axial_b_MHz": {"HSE06": -2.21, "DD-PBE0": -1.68, "r²SCAN": -3.12, "PBEsol": -3.77}, "principal_values_in_HSE06_MHz": [-11.4, -4.87, -4.58], "axis_of_b_in_HSE06": "0.44 0.85 0.29", "quadrupole_coupling_eQVzz/h_MHz": {"HSE06": -5.15, "DD-PBE0": -5.25, "r²SCAN": -4.87, "PBEsol": -4.8}, "η_in_HSE06": 0.26}, {"nucleus": "¹⁷O", "count": 1, "place_Å": "3.41 -1.09 -3.36", "from_the_nearest_atom_with_the_most_spin_Å": 4.06, "neighbours": "2 Si at 1.60 to 1.62 Å", "spin_on_each_atom": {"HSE06": 0.018, "DD-PBE0": 0.012, "r²SCAN": 0.028, "PBEsol": 0.037}, "spin_in_its_sphere_in_HSE06": {"s": 0.001, "p": 0.017}, "isotropic_a_MHz": {"HSE06": -3.25, "DD-PBE0": -3.15, "r²SCAN": -5.04, "PBEsol": -3.01}, "core's_part_of_a_in_HSE06_MHz": 2.79, "axial_b_MHz": {"HSE06": -3.56, "DD-PBE0": -2.55, "r²SCAN": -5.24, "PBEsol": -6.28}, "principal_values_in_HSE06_MHz": [-10.4, 0.39, 0.22], "axis_of_b_in_HSE06": "-0.02 0.73 0.68", "quadrupole_coupling_eQVzz/h_MHz": {"HSE06": -5.24, "DD-PBE0": -5.38, "r²SCAN": -4.93, "PBEsol": -4.83}, "η_in_HSE06": 0.22}], "agreement_between_methods": {"about": "Each is against HSE06. The overlap is 1 − Σ|s − s′|/Σ(|s| + |s′|) over all atoms, and is 1 where their spins are the same. The counts and the mean are over the shells above that have a principal value of 5 MHz or more in HSE06, and the mean is of the changes' sizes, in the principal value whose axis lies nearest to that of HSE06's largest.", "DD-PBE0": {"overlap_of_the_atoms'_spins": 0.96, "shells_with_the_same_sign_of_a": "8 of 8", "same_strongest_shell": true, "mean_change_in_the_largest_principal_value_percent": 9}, "r²SCAN": {"overlap_of_the_atoms'_spins": 0.96, "shells_with_the_same_sign_of_a": "8 of 8", "same_strongest_shell": true, "mean_change_in_the_largest_principal_value_percent": 18}, "PBEsol": {"overlap_of_the_atoms'_spins": 0.93, "shells_with_the_same_sign_of_a": "8 of 8", "same_strongest_shell": true, "mean_change_in_the_largest_principal_value_percent": 22}}, "host_crystal": {"space_group": "P3_221", "primitive_cell_Å": ["4.9192 0.0000 0.0000", "-2.4596 4.2602 0.0000", "0.0000 0.0000 5.4160"], "supercell_matrix": [[-2, 1, 0], [-2, -3, 0], [2, 1, 2]], "nearest_image_Å": 13}, "run_times": ["a rough start in PBEsol or PBEsol+U, an HSE06 relaxation, and the couplings in HSE06 and then in the three other methods, in VASP (145 atoms): 7,691 s on 16 vCPUs (AMD EPYC)."]}